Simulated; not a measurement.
{"formula": "TiTa3(PO4)6", "space_group": "P1", "property": "electronic permittivity and Born charges", "method": {"name": "HSE06 perturbation theory, with the ions held, on the structure from r²SCAN+U (U = 1.4 eV on Ti), in its magnetic order", "program": "dft", "known_error": "In our tests of HSE06 on 15 magnetic insulators, beside four in which it gave no value or didn't finish, the electronic permittivity was typically 6% from the measured one, and no crystal's mean error was much over 10%, except in two compounds of Eu, whose values were 20 and 51% too high."}, "notes": ["The indices and the reflectance, at normal incidence, hold well below the gap and above the vibrations, and the polarisability is by Clausius and Mossotti's relation. A single permittivity is a mean over directions, and the single index and the reflectance follow from the mean electronic permittivity. The principal indices are listed lowest first, and the birefringence is their spread.", "Tensors have x along a and y in the plane of a and b, and a Born tensor is that of the atom at its site's listed position, with a row for each direction of the field. An element's sites are numbered in the structure's order.", "The structure's stability wasn't tested in HSE06.", "The values leave out spin–orbit coupling.", "The remaining notes are on the crystal's structure and ground state.", "r²SCAN+U can choose the wrong magnetic order, or give one to a crystal that really has none.", "A U can give moments to a compound with one d electron that really has none, as it does the metal SrVO₃, and VO₂, whose ions really pair.", "With a U, an order of the d orbitals can distort a crystal far more than it really does."], "caution": "Some of these results are doubtful; see the notes after them.", "values": {"electronic_permittivity": 2.94, "refractive_index": 1.71, "principal_refractive_indices": [1.697, 1.723, 1.724], "birefringence": 0.028, "reflectance_below_the_gap": 0.069, "electronic_polarisability_Å3_per_formula_unit": 45.4, "electronic_permittivity_tensor": [[2.97, 0, 0], [0, 2.97, 0], [0, 0, 2.88]], "born_charges_e": [{"site": "Ti", "mean": 4.19, "tensor": [[4.17, -0.04, -0.24], [-0.49, 4.39, 0.21], [-0.22, 0.16, 4.0]]}, {"site": "Ta1", "mean": 6.79, "tensor": [[6.89, 0, -0.01], [-0.04, 6.9, -0.01], [0.04, 0.04, 6.59]]}, {"site": "Ta2", "mean": 6.88, "tensor": [[6.86, 0.45, 0.02], [-0.53, 6.84, -0.02], [0, 0.03, 6.94]]}, {"site": "Ta3", "mean": 6.92, "tensor": [[7.01, 0.01, -0.04], [0.02, 7.11, 0], [0, -0.02, 6.65]]}, {"site": "P1", "mean": 4.66, "tensor": [[5.17, 0.01, 0.06], [0.4, 4.37, 0.47], [0.33, 1.15, 4.43]]}, {"site": "P2", "mean": 4.55, "tensor": [[4.72, -0.03, 0.68], [0.21, 4.8, 0.28], [1.32, -0.57, 4.12]]}, {"site": "P3", "mean": 4.53, "tensor": [[4.04, 0.05, 0.29], [0.35, 5.16, -0.21], [0.79, -0.91, 4.4]]}, {"site": "P4", "mean": 4.6, "tensor": [[4.95, -0.21, -0.44], [0.2, 4.65, 0.55], [-0.2, 1.41, 4.19]]}, {"site": "P5", "mean": 4.59, "tensor": [[4.64, -0.85, -0.35], [-0.31, 4.69, -0.16], [-1.19, -0.28, 4.44]]}, {"site": "P6", "mean": 4.58, "tensor": [[4.67, -0.27, -0.2], [0.04, 4.83, -0.75], [-1.19, -0.76, 4.25]]}, {"site": "O1", "mean": -1.73, "tensor": [[-1.49, -0.41, 0.56], [-0.33, -1.71, 0.63], [0.39, 0.75, -1.99]]}, {"site": "O2", "mean": -2.11, "tensor": [[-2.09, 1.26, 0.59], [1.07, -2.7, -0.78], [0.6, -0.98, -1.53]]}, {"site": "O3", "mean": -2.18, "tensor": [[-2.89, -0.03, 1.67], [-0.15, -1.07, 0.04], [1.43, -0.13, -2.59]]}, {"site": "O4", "mean": -2.32, "tensor": [[-1.55, 1.09, -0.59], [1.08, -3.68, 1.18], [-0.79, 1.47, -1.72]]}, {"site": "O5", "mean": -2.38, "tensor": [[-4.21, -0.46, -1.37], [-0.33, -1.13, -0.18], [-1.83, -0.18, -1.78]]}, {"site": "O6", "mean": -2.39, "tensor": [[-2.4, -1.66, -0.9], [-1.52, -3.0, -1.13], [-0.92, -1.33, -1.77]]}, {"site": "O7", "mean": -2.35, "tensor": [[-2.27, -1.5, -0.77], [-1.53, -3.04, -1.14], [-0.9, -1.43, -1.73]]}, {"site": "O8", "mean": -1.87, "tensor": [[-2.96, -0.21, -0.69], [-0.23, -1.24, -0.16], [-1.05, -0.03, -1.42]]}, {"site": "O9", "mean": -2.37, "tensor": [[-1.41, 0.92, -0.5], [1.17, -3.94, 1.32], [-0.69, 1.46, -1.76]]}, {"site": "O10", "mean": -2.22, "tensor": [[-2.96, -0.02, 1.85], [-0.08, -1.12, 0], [1.46, -0.13, -2.58]]}, {"site": "O11", "mean": -2.37, "tensor": [[-2.29, 1.52, 0.84], [1.54, -3.04, -1.07], [1.06, -1.48, -1.78]]}, {"site": "O12", "mean": -2.2, "tensor": [[-1.39, -0.61, 0.63], [-0.74, -2.48, 1.46], [0.72, 1.47, -2.72]]}, {"site": "O13", "mean": -2.21, "tensor": [[-1.59, 0.85, 0.91], [0.77, -2.36, -1.33], [0.88, -1.35, -2.7]]}, {"site": "O14", "mean": -2.35, "tensor": [[-1.53, -1.16, 0.52], [-1.04, -3.75, 1.27], [0.73, 1.61, -1.77]]}, {"site": "O15", "mean": -2.37, "tensor": [[-4.15, 0.47, 1.38], [0.67, -1.18, -0.22], [1.64, -0.12, -1.79]]}, {"site": "O16", "mean": -2.2, "tensor": [[-1.58, 0.84, -0.89], [0.79, -2.47, 1.61], [-0.6, 1.32, -2.56]]}, {"site": "O17", "mean": -1.79, "tensor": [[-2.12, 0.15, -0.93], [0.07, -1.23, -0.03], [-0.81, -0.08, -2.01]]}, {"site": "O18", "mean": -2.18, "tensor": [[-1.41, -0.66, -0.76], [-0.83, -2.54, -1.46], [-0.85, -1.18, -2.58]]}, {"site": "O19", "mean": -2.2, "tensor": [[-1.53, -0.75, -0.91], [-0.81, -2.53, -1.61], [-0.85, -1.19, -2.54]]}, {"site": "O20", "mean": -2.21, "tensor": [[-2.86, -0.05, -1.6], [-0.12, -1.11, -0.13], [-1.58, -0.1, -2.65]]}, {"site": "O21", "mean": -2.2, "tensor": [[-1.62, 0.97, -0.91], [0.79, -2.39, 1.43], [-0.61, 1.34, -2.61]]}, {"site": "O22", "mean": -2.32, "tensor": [[-4.09, 0.43, 1.33], [0.36, -1.14, -0.06], [1.69, -0.08, -1.75]]}, {"site": "O23", "mean": -1.83, "tensor": [[-1.34, 0.36, 0.51], [0.36, -1.91, -0.79], [0.62, -0.85, -2.22]]}, {"site": "O24", "mean": -1.94, "tensor": [[-1.37, -0.46, 0.25], [-0.8, -2.97, 0.83], [0.57, 0.95, -1.48]]}]}, "structure": {"cell": {"a": 8.674, "b": 8.681, "c": 8.935, "alpha": 90.17, "beta": 118.78, "gamma": 119.96}, "sites": [["Ti", "1a", 0, 0, 0], ["Ta", "1a", 0.0007, 0.4995, 0.4998], ["Ta", "1a", 0.5689, 0.2837, 0.852], ["Ta", "1a", 0.5692, 0.7844, 0.3498], ["P", "1a", 0.0673, 0.3935, 0.1716], ["P", "1a", 0.0683, 0.1753, 0.6795], ["P", "1a", 0.5015, 0.1079, 0.1752], ["P", "1a", 0.5064, 0.8913, 0.6811], ["P", "1a", 0.7836, 0.6737, 0.1735], ["P", "1a", 0.7883, 0.6131, 0.6794], ["O", "1a", 0.0561, 0.1583, 0.8396], ["O", "1a", 0.0558, 0.217, 0.1468], ["O", "1a", 0.0721, 0.4373, 0.341], ["O", "1a", 0.0899, 0.3568, 0.6435], ["O", "1a", 0.2667, 0.1903, 0.7069], ["O", "1a", 0.2746, 0.5639, 0.2001], ["O", "1a", 0.287, 0.7307, 0.6411], ["O", "1a", 0.3152, 0.0958, 0.1545], ["O", "1a", 0.4932, 0.928, 0.2], ["O", "1a", 0.5054, 0.8605, 0.5104], ["O", "1a", 0.5178, 0.0742, 0.7072], ["O", "1a", 0.5211, 0.1376, 0.0129], ["O", "1a", 0.6301, 0.4939, 0.01], ["O", "1a", 0.633, 0.4415, 0.706], ["O", "1a", 0.6399, 0.7109, 0.1994], ["O", "1a", 0.6502, 0.6402, 0.5069], ["O", "1a", 0.6803, 0.8964, 0.844], ["O", "1a", 0.7116, 0.2695, 0.3456], ["O", "1a", 0.8701, 0.0081, 0.5071], ["O", "1a", 0.8778, 0.3835, 0.0092], ["O", "1a", 0.9014, 0.6303, 0.3424], ["O", "1a", 0.917, 0.5592, 0.6466], ["O", "1a", 0.9397, 0.7852, 0.8403], ["O", "1a", 0.9412, 0.837, 0.1536]], "relaxed_in": "r²SCAN+U (U = 1.4 eV on Ti)", "starting_structure": "a guess, made by putting other elements into another crystal's structure, and relaxing or resizing it with learned potentials"}, "ground_state": {"method": "r²SCAN+U", "program": "dft", "energy_above_hull_meV_per_atom": 0, "magnetic_order": "ferromagnetic", "kind_of_order_is_decided_in_this_method": false}, "notes_on_the_results": {"notes": ["Where the gap without exact exchange is narrow or closed, as it is here, HSE06's electronic permittivity can be far off.", "The remaining notes are on the crystal's structure and ground state.", "The crystal's structure is within 0.1 Å of space group R3.", "The crystal's relaxation began in space group R3 with 34 atoms in the primitive cell, and didn't keep that symmetry.", "The magnetic order is undecided, since the lowest states are too close to rank with confidence. The spins lie 8.7 Å or more apart and hardly couple, so they would be paramagnetic at all but the lowest temperatures."]}, "run_times": {"this_property": ["HSE06 single point (34 atoms, 3×3×3 k-mesh, spin-polarised): 37 min on 16 vCPUs (AMD EPYC).", "HSE06 DFPT permittivity and Born charges with their ground state (34 atoms, 3×3×3 k-mesh, spin-polarised): 2.5 h on 32 vCPUs (Intel Xeon).", "Together these used 89 vCPU-hours."]}}